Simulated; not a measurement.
{"formula": "ZnMnCr2F8", "space_group": "C2/m", "property": "refractive index and optical absorption", "method": {"name": "r²SCAN+U by independent particles, moved to HSE06's gap, without excitons, local fields, phonons or spin–orbit coupling", "program": "dft", "known_error": "We have no test on magnets, and in our tests on 54 other crystals with direct gaps over 1.2 eV, it missed the refractive index measured below the gap by 3% on average."}, "notes": ["In a magnet one shift for all transitions is crude, and those within an ion's own shell, which colour many such crystals, are missing.", "The onsets share the error of HSE06's gap. In our tests on 44 magnetic insulators of 3d metals, HSE06 missed the measured gap, mostly an edge of absorption, by 0.7 eV on average, and was usually too wide.", "The remaining notes are on the crystal's structure and ground state.", "In our tests on five chlorides and bromides, the gap in r²SCAN with a U was up to 1.5 eV too narrow. We have tested no fluoride, whose gap may be several eV too narrow.", "r²SCAN+U can choose the wrong magnetic order, or give one to a crystal that really has none."], "caution": "The crystal's structure or ground state is in some doubt; see the notes after the results.", "structure": {"cell": {"a": 6.852, "b": 6.616, "c": 6.707, "beta": 94.84}, "sites": [["Zn", "2a", 0, 0, 0], ["Mn", "2c", 0, 0, 0.5], ["Cr", "4i", 0.4958, 0, 0.2455], ["F", "4i", 0.2893, 0, 0.0203], ["F", "4i", 0.3018, 0, 0.5256], ["F", "8j", 0.0004, 0.1976, 0.2418]], "relaxed_in": "r²SCAN+U (U = 1.7 eV on Mn and 1 eV on Cr)", "starting_structure": "a calculated one from the Alexandria database"}, "values": {"refractive_index_at_long_wavelengths": 1.54, "electronic_permittivity": 2.36, "refractive_index_at_589_nm": 1.55, "refractive_index_at_589_nm_by_polarisation": {"along b": 1.53, "at 29° from a": 1.55, "at 24° from c": 1.58}, "birefringence_at_long_wavelengths": 0.039, "birefringence_at_589_nm": 0.05, "abbe_number": 41, "onset_of_direct_absorption_at_1_per_μm_eV": 3.57, "onset_above_band_gap_eV": 0.32, "onset_of_direct_absorption_at_10_per_μm_eV": 8.02, "direct_absorption_at_589_nm_per_μm": 0, "efficiency_of_an_ideal_solar_cell_0.5_μm_thick_by_direct_absorption_percent": 1.0}, "ground_state": {"method": "r²SCAN+U", "program": "dft", "energy_above_hull_meV_per_atom": 45, "magnetic_order": "ferrimagnetic", "kind_of_order_is_decided_in_this_method": false}, "notes_on_the_results": {"notes": ["Every transition is moved up by 1.41 eV, which makes the least direct gap 3.34 eV, as in HSE06. The band gap in HSE06 is 3.25 eV, and without a phonon or the flip of a spin nothing is absorbed between the two.", "The transition across r²SCAN+U's least direct gap, at Γ, is weak: its Kane energy 2|p|²/m is 0.02 eV, as a mean over polarisations. No transition at that point up to 3.0 eV higher has a mean Kane energy of 1 eV.", "Some polarisation reaches 1 per μm at 3.54 eV, and at 3.92 eV all of them do, a spread of 0.38 eV. The first polarisation lies at 37° from a and the last at 42° from a, 79° apart.", "Up to 10 eV, the mean ε₂, smoothed by 0.1 eV, has peaks of 0.30 at 4.0 eV and 0.28 at 5.4 eV.", "The remaining notes are on the crystal's structure and ground state.", "The magnetic order is undecided, since the lowest states are too close to rank with confidence.", "The gap depends on the order: in r²SCAN+U and on the same k-points, another state, with opposed spins and no net moment, has a gap that is 0.06 eV wider."]}, "run_times": {"this_property": ["HSE06 single point with band energies (12 atoms, 48 k-points, bands at 7 k-points, spin-polarised): 27 s on 16 vCPUs (AMD EPYC).", "r²SCAN+U single point with independent-particle optics (12 atoms, 256 k-points, 107 bands, k·p interpolation between the k-points, spin-polarised): 38 s on 16 vCPUs (AMD EPYC).", "r²SCAN+U single point with independent-particle optics (12 atoms, 256 k-points, 1 k-point for the optics, 33 empty bands, spin-polarised): 38 s on 16 vCPUs (AMD EPYC).", "Together these used 27 vCPU-minutes."]}}